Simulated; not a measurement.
{"formula": "Mg4TeSe2S", "space_group": "P-4m2", "property": "point defect", "of": {"defect": "interstitial H"}, "method": {"name": "r²SCAN+rVV10 supercell at one k-point, searched from several starting structures in PBEsol, corrected for its size, and set against HSE06's band edges", "program": "VASP 6.6.1, with our DFT code for the band edges and the permittivity, and pydefect 0.10.1 for the correction", "known_error": "Hydrogen's levels were 0.07 eV from measured ones on average in eight semiconductors; formation energies were 0.5 eV off for Schottky and Frenkel pairs, nearly all in halides, and a like calculation of neutral oxygen vacancies was 0.8 eV off."}, "notes": ["Charges from +1 to −1 were calculated, in a supercell of 48 atoms whose images lie 9.5 Å apart. There, at one mean-value k-point, away from Γ, VASP relaxed twelve defect structures with PBEsol, and then, with r²SCAN+rVV10, the best at each charge that the defect held. A relaxation stops, often at its first step in the second functional, once it is predicted to gain under 4 meV more in the first or 8 meV in the second, and that gain is counted. One that runs out of steps may have up to 50 meV left. The size correction (after Kumagai and Oba) uses a static permittivity of 6.8 to 6.9 by axis.", "H₂ is taken as no richer than at 1000 K and 1 bar, and all else is at 0 K. Steam and hydrogen's other gaseous compounds are counted only as solids at 0 K, so in a crystal that hydrogen reduces easily the true formation energy is higher.", "Only its likeliest places were calculated, so a lower one may have been missed. Only the nearest neighbours are listed, so longer bonds may be left out. HSE06 often makes so wide a gap too narrow, by a few tenths of an eV or, in the widest, by over 2 eV, so levels may lie further from one edge or both than is given, and one just inside the true gap may be missed. The edges' error also passes into the formation energies of charged states, and of those with a shallow or localised carrier.", "The remaining notes are on the crystal's structure and ground state.", "The gap in r²SCAN+rVV10 is typically 20 to 30% too narrow, by our tests."], "values": {"host_band_gap_eV": 2.86, "stable_charges": [1, -1], "transition_levels": [{"charges": "+1/-1", "above_valence_band_eV": 1.17, "below_conduction_band_eV": 1.69}], "formation_energy_with_fermi_level_at_valence_band_top_eV": {"+1": 0.73, "-1": 3.07}, "formation_energy_with_fermi_level_in_mid_gap_eV": 1.64, "growth_for_these_energies": {"favours_the_defect": "most", "chemical_potentials_from_elements_at_0_K_eV": {"H": -0.71}, "in_equilibrium_with": ["H₂ gas at 1000 K and 1 bar"]}}, "structure": {"cell": {"a": 4.259, "c": 11.794}, "sites": [["Mg", "2g", 0, 0.5, 0.1467], ["Mg", "2g", 0, 0.5, 0.6077], ["Te", "1a", 0, 0, 0], ["Se", "2f", 0.5, 0.5, 0.2702], ["S", "1d", 0, 0, 0.5]], "relaxed_in": "r²SCAN+rVV10", "starting_structure": "a calculated one, made by putting other elements into a structure from the Materials Project or the Crystallography Open Database and relaxing it with the learned potential PET-OMat"}, "ground_state": {"method": "r²SCAN+rVV10", "program": "our DFT code", "energy_above_hull_meV_per_atom": 48, "magnetic_order": "none"}, "notes_on_the_results": {"notes": ["Aligned by the mean electrostatic potential, HSE06's valence-band top lies 0.30 eV below r²SCAN+rVV10's, and its conduction-band bottom 0.03 eV above r²SCAN+rVV10's, whose gap is 2.53 eV with the supercell's settings. These values leave out spin–orbit coupling, which narrows the ground state's gap by 0.05 eV. Unless it is said below, a deep level stays put while those edges move, so its depth changes by that edge's shift.", "The level (+1/−1) takes more than one electron at once (negative U), and there the charge 0 lies 0.33 eV higher with its hole self-trapped (and its self-interaction taken out).", "At a charge of +1, it has 1 Te at 1.75 Å and 1 Mg at 2.11 Å. At a charge of −1, it has 4 Mg at 2.12 to 2.15 Å.", "The following capture's numbers are only for information, and aren't settled, since one of its two states is never stable. At a charge of 0 the defect can capture an electron from the conduction-band bottom, which frees 2.02 eV. The atoms then move, by 4.8 amu^½ Å in mass-weighted distance, and give 1.28 eV to phonons, so the emission peaks at 0.74 eV. Of that relaxation, 0.17 eV is the correction for the cell's size, mostly for the ions' polarisation beyond it. The motion and its forces are only those within the cell. By the forces that set off that motion, the phonons' mean energy is 66 meV, and so the Huang–Rhys factor is 19. That makes the band 0.68 eV wide at half its height in the cold, and 0.74 eV at 300 K. The two states' parabolas cross 0.11 eV up, which is the classical barrier to capture without light. Any error in HSE06's gap passes into these energies. This capture is at the level (0/−1), 0.84 eV above the valence-band top and 2.02 eV below the conduction-band bottom. That isn't among the levels above, since the state at a charge of 0 misses being stable by 0.33 eV where it comes nearest. In that state the hole traps itself. 37% of its orbital is on one Se, with 36% on one H nearby. The Se's 4 bonds to Mg, of 2.54 to 2.58 Å, lengthen by 0.05 Å. Of the atoms that hold it, one H and one Se close from 2.98 to 2.38 Å.", "With the Fermi level at the valence-band top, the formation energy is 2.23 eV at a charge of 0. By these runs that charge is never stable."]}, "run_times": {"this_property": ["Our DFT code, r²SCAN single point, 2 runs (8 atoms): 8 s (50 k-points) and 14 s (196 k-points) on 4 vCPUs (AMD EPYC).", "Our DFT code, r²SCAN single point with band energies, 2 runs (8 atoms, 50 k-points): 8 s (bands at 11 k-points) and 14 s (bands at 41 k-points) on 4 vCPUs (AMD EPYC).", "Our DFT code, HSE06 single point with band energies (8 atoms, 50 k-points, bands at 3 k-points): 52 s on 16 vCPUs (AMD EPYC).", "Our DFT code, r²SCAN single point with band energies (8 atoms, 147 k-points, bands at 4 k-points): 11 s on 4 vCPUs (AMD EPYC).", "Our DFT code, r²SCAN DFPT Γ-point phonons, permittivity and Born charges with their ground state (8 atoms, 100 k-points, further k-points of its own for the field's response): 35 s on 16 vCPUs (AMD EPYC).", "pydefect, finite-size charge corrections, 19 runs: 2 to 4 s each on 4 vCPUs (AMD EPYC), summing to 45 s.", "Its runs, timed or not, include those on the perfect crystal, and any on an element, but not those behind its hull of competing phases."]}}